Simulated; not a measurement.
{"formula": "In2V2O7", "space_group": "Cm", "property": "relaxed structure and formation energy", "method": {"name": "r²SCAN+U (U = 1 eV on V)", "program": "dft", "known_error": "On oxides and halides with a U in our tests, it missed measured formation enthalpies by 0.03 eV per atom and volumes by 1% on average. Its competing phases and elements may have used any of our builds. Put on one zero, their energies agreed within 0.13 meV per atom in nine of ten, but about one magnetic run in fifty ended in another state."}, "notes": ["A learned potential took the relaxation's first steps, and DFT finished it. No distortion of lower symmetry was looked for, except any that an order of spins or orbitals brings, so the crystal may be unstable against one.", "The hull is built from a list of measured and predicted phases of these elements, in the same method. Most of those were relaxed by a learned potential and then loosely by DFT, which in a few left the potential's cell as it was.", "The energies of the metals with a U, and of O₂, F₂ and Cl₂, each have a shift that is fitted to measured formation enthalpies.", "A label such as V1 counts that element's sites, in the structure's order.", "The crystal's structure is within 0.1 Å of space group C2/m.", "The formation energy is relative to tetragonal In, V's fitted energy and O₂'s fitted energy.", "In our tests on six oxides and oxyhalides of Ti or V with one d electron, the gap in r²SCAN with a U was 0.1 to 0.7 eV too narrow in three, but about 0.8 too wide in the three whose measured gaps are only 0.1 to 0.2 eV.", "r²SCAN+U can choose the wrong magnetic order, or give one to a crystal that really has none.", "A U can give moments to a compound with one d electron that really has none, as it does the metal SrVO₃, and VO₂, whose ions really pair.", "With a U, an order of the d orbitals can distort a crystal far more than it really does."], "caution": "Some of these results are doubtful; see the notes after them.", "values": {"formation_energy_eV_per_atom": -2.201, "energy_above_hull_meV_per_atom": 26, "band_gap_eV": 0.56, "gap_is_direct": false, "least_direct_gap_eV": 0.75, "density_g_per_cm3": 5.02, "volume_Å3_per_atom": 13.34, "magnetic_order": "ferromagnetic", "kind_of_order_is_decided_in_this_method": false, "net_moment_μB_per_formula_unit": 2.0, "dimensions_of_bonding": 3, "is_polar": false, "nearest_neighbours_Å": {"V–O": 1.74, "In–O": 2.11}, "neighbours": {"In": "6 O at 2.11 to 2.22 Å", "V1 and V2": "5 O (4 at 1.74 to 1.85 and 1 at 2.23 to 2.26 Å) [VO₅ trigonal bipyramid]", "O1 and O3": "2 V (1 at 1.85 and 1 at 2.23 to 2.26 Å) and 2 In at 2.21 to 2.22 Å", "O2": "2 V at 1.74 and 1.77 Å (179° apart)", "O4 and O5": "1 V at 1.79 to 1.81 Å and 2 In at 2.11 to 2.20 Å"}, "shortest_distances_of_other_pairs_Å": {"V–V": 3.17, "In–V": 3.27, "In–In": 3.38}, "lowest_mixture_of_other_formulas": [{"formula": "In2VO5", "space_group": "Pna2_1", "share_of_atoms": 0.606, "formation_energy_eV_per_atom": -2.137, "structure_is_from": "the Materials Project"}, {"formula": "V5O9", "space_group": "P-1", "share_of_atoms": 0.212, "formation_energy_eV_per_atom": -2.498}, {"formula": "InVO4", "space_group": "Cmcm", "share_of_atoms": 0.182, "formation_energy_eV_per_atom": -2.21, "structure_is_from": "the Materials Project"}], "energy_above_that_mixture_meV_per_atom": 26}, "structure": {"cell": {"a": 6.355, "b": 9.128, "c": 5.142, "beta": 100.13}, "sites": [["In", "4b", 0, 0.187, 0], ["V", "2a", 0.2478, 0, 0.6016], ["V", "2a", 0.7478, 0, 0.397], ["O", "2a", 0.0725, 0, 0.2741], ["O", "2a", 0.5008, 0, 0.5006], ["O", "2a", 0.9277, 0, 0.7229], ["O", "4b", 0.2301, 0.3325, 0.2127], ["O", "4b", 0.2712, 0.1662, 0.7982]], "relaxed_in": "r²SCAN+U (U = 1 eV on V)", "before_relaxation": {"source": "a calculated one from the Alexandria database", "space_group": "C2/m", "cell": {"a": 6.412, "b": 9.302, "c": 5.245, "beta": 99.85}, "sites": [["In", "4g", 0, 0.3135, 0], ["V", "4i", 0.2519, 0, 0.3956], ["O", "2c", 0, 0, 0.5], ["O", "4i", 0.4311, 0, 0.7235], ["O", "8j", 0.2287, 0.1672, 0.205]]}}, "notes_on_the_results": {"notes": ["Another state ties with parallel spins, which are shown by convention.", "The crystal's relaxation began in space group C2/m with 11 atoms in the primitive cell, and didn't keep that symmetry.", "Through its 6 O, In shares edges with 3 In and 2 V, and corners with 4 V. Through its 5 O, each V shares edges with 2 In and 1 V, and corners with 4 In and 1 V (V–O–V 179°).", "Another structure of this formula, one built by analogy with a form of Mn₂In₂O₇, in space group Fd-3m, lies 44 meV per atom above the crystal.", "The magnetic order is undecided, since the lowest states are too close to rank with confidence.", "The gap depends on the order: in r²SCAN+U and on the same k-points, another state, with opposed spins and no net moment, has a gap that is 0.28 eV wider.", "Occupations of the d shells' natural orbitals, out of 1 for each spin, with U = 1 eV on V: V2, majority 0.76, 0.47, 0.31, 0.30, 0.29 and minority 0.28, 0.26, 0.25, 0.16, 0.15; V1, majority 0.82, 0.55, 0.29 × 2, 0.28 and minority 0.26, 0.24 × 2, 0.14, 0.12.", "The electrons with a U may settle in several states, and this is the lowest that a search found in this cell. The orbitals with a U have less symmetry than the starting structure, and the atoms were free to follow.", "The band gap is indirect, from the zone-boundary point k = (0, 1, 0.5) to Γ. Both edges of the gap belong to the majority spin. The least direct gap within one spin lies at Γ. Here k is in the reciprocal axes of the conventional cell."]}, "run_times": {"relaxation_and_ground_state": ["The learned potential PET-OMat, first guess at the structure, which DFT may not use (11 atoms): 8 s on 4 vCPUs (Intel Xeon).", "r²SCAN+U single point, 17 runs (11 atoms): from 6 s (64 k-points, spin-polarised) to 37 s (288 k-points, spin-polarised) on 4 vCPUs, summing to 5.3 min.", "r²SCAN+U single point, 14 runs (spin-polarised, light settings): from 10 s (11 atoms, 192 k-points) to 50 s (44 atoms, 48 k-points) on 16 vCPUs (AMD EPYC), summing to 4.5 min.", "r²SCAN+U search for the lowest filling of the orbitals, 3 runs (11 atoms, 3×3×3 k-mesh, spin-polarised, light settings): 12 s to 1.9 min each on 4 vCPUs (Intel Xeon 6975P-C), summing to 2.6 min.", "r²SCAN+U relaxation, 4 runs (spin-polarised): from 29 s (11 atoms, 144 k-points, 8 steps) to 44 s (22 atoms, 36 k-points, 12 steps) on 16 vCPUs, summing to 2.5 min.", "r²SCAN+U relaxation, 2 runs (11 atoms, 144 k-points, spin-polarised): 46 s (2 steps) and 1.9 min (7 steps) on 4 vCPUs (Intel Xeon).", "r²SCAN+U relaxation (22 atoms, 160 k-points, spin-polarised, 2 steps): 6 s on one H100 GPU.", "r²SCAN+U single point with band energies (11 atoms, 288 k-points, bands at 222 k-points, spin-polarised): 22 s on 16 vCPUs (AMD EPYC).", "r²SCAN+U single point with band energies (11 atoms, 288 k-points, bands at 10 k-points, spin-polarised): 50 s on 4 vCPUs (Intel Xeon 6975P-C).", "Together these used 2.7 vCPU-hours and 6 s of an H100."]}}